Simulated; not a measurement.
{"conductor": "Ir (fcc)", "boundary": "Σ3 (112)[1-10] symmetric tilt boundary", "disorientation_deg": 60.0, "guest": "Ag", "series": ["The resistance that guests add to the Σ3 (112)[1-10] symmetric tilt boundary of Ir (fcc)", "The resistance that Ag adds to conductors' grain boundaries"], "method": "Landauer transmission at zero bias between two semi-infinite perfect crystals, from plane-wave PAW DFT in our DFT code, in r²SCAN, PBEsol, LAK (the meta-GGA of Lebeda, Aschebrock and Kümmel) and PBEsol+SOC (with spin–orbit coupling), all on one structure. The junction's potential comes from a slab of 62 atoms, with about 15 Å or more of each crystal, k-points that span 38 Å or more, a Gaussian smearing of 0.1 eV and no search for lower electronic states. Each crystal's potential comes from a bulk run of its own. The plane waves fade out smoothly around 570 eV in r²SCAN, 330 eV in PBEsol, 570 eV in LAK and 330 eV in PBEsol+SOC. The conductance per area, G, is averaged over the electrons' energies at 300 K, with the atoms at rest, and is summed over 1,086 inequivalent k-points in r²SCAN, which the program refined. With G₁ and G₂ the perfect crystals' ballistic conductances, the specific resistance is 1/G − (1/G₁ + 1/G₂)/2, a formula that takes the arriving electrons' directions to be randomised. 1 fΩ m² is 10⁻¹⁵ Ω m². Those sizes and methods are of the cell with 5.52 guests per nm². The clean boundary has the same cutoffs, in its own repeat.", "structure_found_by": "The clean boundary is flat, ordered and at 0 K. 2,336 trials on interatomic potentials, ranked by the learned potential PET-MAD, proposed its forms. r²SCAN relaxed the best in a periodic bicrystal, whose boundaries are about 13 Å apart, and this is the lowest that ended soundly, or the simplest that ties with it. It was then set between two perfect crystals at r²SCAN's lattice, which were held at the offset of that bicrystal's grains, and r²SCAN relaxed the 19 Å between them again, in a slab with about 7 Å or more of each. At 1.38 guests per nm², a learned potential proposed the guest's sites, r²SCAN relaxed 5 of them, and the lowest sound one was taken. Each denser cell starts from that site in a smaller repeat, with no new search, so it needn't be the lowest form at its coverage, and whether it would form wasn't calculated. Every cell was relaxed as a bicrystal with guests at one of its two boundaries, whose grains could part and slide, and then between perfect crystals as the clean one was. The guests are an ordered array, and not a random one. The dilute guest had no moment over 0.1 μB, so no cell has spin.", "tests": "On 15 ordered grain boundaries in 11 conductors, 25 Å of each crystal in the slab changed the resistance by at most 0.5%. Relaxing a region about 10 Å thicker around each of those boundaries changed its resistance by at most 2%. As a second code, SIESTA with TBtrans repeated 200 of our smaller ordered boundaries in PBEsol, on the same structures and by the same formula. Of those, 95 had a guest, and 183 were drawn at random. It gave no result on 2 more. Our DFT code's whole resistance differed from SIESTA's by a median 1.3%, and by at most 20%. In seven null tests, in which the guest was the host's own atom in a shaken supercell, the resistance came within 1.5% of the clean boundary's, and our margin for a real change is twice that. Without the refined run, what the guests add in the main method moved by a median 0.2% of the clean boundary's resistance, and by at most 3%, in 51 cells of 19 cases. A null test at copper's coherent twin was then 3.6% off, so without that run the margin is 7% at a boundary that reflects under a tenth.", "lab_check": "We found no usable measurement of what a known amount of an impurity adds to a boundary's resistance. On elemental metals' clean boundaries this method missed its lab check, as in earlier studies, since real polycrystals resisted up to several times as much.", "the_dilute_site": {"about": "In r²SCAN, PBEsol and RPBE, on r²SCAN's structures, scaled to each method's lattice, at a fixed length and at 0 K. A negative energy favours the boundary over the guest's lowest site in the bulk. In 20 tests, twice the area moved such an energy by about 0.04 eV on average (3 to 6% of the mean size), and by 0.2 eV at most. The lab check above isn't of these energies.", "sort": "in place of Ir", "distance_from_the_boundary's_plane_A": 1.9, "segregation_energy_eV": {"r²SCAN": -0.45, "PBEsol": -0.44, "RPBE": -0.44}}, "by_coverage": [{"guests_per_nm2": 1.38, "guests'_spacing_along_their_rows_and_between_those_A": [8.6, 8.4], "doubts": ["Some of these results are doubtful; see the notes after them."], "results": {"r²SCAN": {"specific_resistance_fOhm_m2": 0.586, "conductance_per_fOhm_m2": 0.9193, "perfect_crystal's_ballistic_conductance_per_fOhm_m2": 1.99, "percent_of_channels_reflected": 53.9, "program's_estimate_of_the_k_sum's_error_in_the_conductance_percent": 0.9}, "PBEsol": {"specific_resistance_fOhm_m2": 0.575, "conductance_per_fOhm_m2": 0.9329, "perfect_crystal's_ballistic_conductance_per_fOhm_m2": 2.01, "percent_of_channels_reflected": 53.6, "program's_estimate_of_the_k_sum's_error_in_the_conductance_percent": 0.9}, "LAK": {"specific_resistance_fOhm_m2": 0.613, "conductance_per_fOhm_m2": 0.8905, "perfect_crystal's_ballistic_conductance_per_fOhm_m2": 1.96, "percent_of_channels_reflected": 54.6, "program's_estimate_of_the_k_sum's_error_in_the_conductance_percent": 0.8}, "PBEsol+SOC": {"specific_resistance_fOhm_m2": 0.622, "conductance_per_fOhm_m2": 0.8708, "perfect_crystal's_ballistic_conductance_per_fOhm_m2": 1.9, "percent_of_channels_reflected": 54.2, "program's_estimate_of_the_k_sum's_error_in_the_conductance_percent": 0.9}}, "clean_boundary's_specific_resistance_fOhm_m2": {"r²SCAN": 0.575, "PBEsol": 0.563, "LAK": 0.603, "PBEsol+SOC": 0.602}, "added_resistance_fOhm_m2": {"r²SCAN": 0.012, "PBEsol": 0.012, "LAK": 0.01, "PBEsol+SOC": 0.021}, "added_as_percent_of_the_clean": {"r²SCAN": 2, "PBEsol": 2, "LAK": 2, "PBEsol+SOC": 3}, "agreement": "The change is within our margin of 3% in some of the methods.", "in_r²SCAN": {"guest's_neighbours_within_1.25_times_its_shortest_bonds_A": {"Ir": [2.7, 2.74, 2.74, 2.76, 2.76, 2.76, 2.78, 2.78, 2.89, 2.89, 2.89]}, "widening_over_the_clean_boundary_A": 0.02, "grains'_slide_from_the_start_A": 0.03, "largest_change_in_a_distance_under_3.5_A_from_the_start_A": 0.01, "guest's_Bader_charge_e": 0.21}, "notes_on_the_results": {"doubts": ["In r²SCAN and PBEsol and LAK and PBEsol+SOC this cell or the clean one lacks the second, refined self-consistent run, so their difference is less sure."]}}, {"guests_per_nm2": 2.76, "guests'_spacing_along_their_rows_and_between_those_A": [5.4, 6.7], "doubts": ["Some of these results are doubtful; see the notes after them."], "results": {"r²SCAN": {"specific_resistance_fOhm_m2": 0.654, "conductance_per_fOhm_m2": 0.8665, "perfect_crystal's_ballistic_conductance_per_fOhm_m2": 2.0, "percent_of_channels_reflected": 56.7, "program's_estimate_of_the_k_sum's_error_in_the_conductance_percent": 0.8}, "PBEsol": {"specific_resistance_fOhm_m2": 0.642, "conductance_per_fOhm_m2": 0.878, "perfect_crystal's_ballistic_conductance_per_fOhm_m2": 2.01, "percent_of_channels_reflected": 56.4, "program's_estimate_of_the_k_sum's_error_in_the_conductance_percent": 0.8}, "LAK": {"specific_resistance_fOhm_m2": 0.685, "conductance_per_fOhm_m2": 0.8381, "perfect_crystal's_ballistic_conductance_per_fOhm_m2": 1.97, "percent_of_channels_reflected": 57.4, "program's_estimate_of_the_k_sum's_error_in_the_conductance_percent": 0.8}, "PBEsol+SOC": {"specific_resistance_fOhm_m2": 0.686, "conductance_per_fOhm_m2": 0.8246, "perfect_crystal's_ballistic_conductance_per_fOhm_m2": 1.9, "percent_of_channels_reflected": 56.6, "program's_estimate_of_the_k_sum's_error_in_the_conductance_percent": 0.9}}, "clean_boundary's_specific_resistance_fOhm_m2": {"r²SCAN": 0.575, "PBEsol": 0.563, "LAK": 0.603, "PBEsol+SOC": 0.602}, "added_resistance_fOhm_m2": {"r²SCAN": 0.079, "PBEsol": 0.08, "LAK": 0.082, "PBEsol+SOC": 0.085}, "added_as_percent_of_the_clean": {"r²SCAN": 14, "PBEsol": 14, "LAK": 14, "PBEsol+SOC": 14}, "agreement": "All 4 methods with a value have it raise the resistance, by 14%.", "in_r²SCAN": {"guest's_neighbours_within_1.25_times_its_shortest_bonds_A": {"Ir": [2.7, 2.72, 2.72, 2.73, 2.73, 2.77, 2.77, 2.78, 2.91, 2.91, 2.92]}, "widening_over_the_clean_boundary_A": 0.05, "grains'_slide_from_the_start_A": 0.1, "largest_change_in_a_distance_under_3.5_A_from_the_start_A": 0.19, "guest's_Bader_charge_e": 0.23}, "notes_on_the_results": {"doubts": ["In r²SCAN and PBEsol and LAK and PBEsol+SOC this cell or the clean one lacks the second, refined self-consistent run, so their difference is less sure."]}}, {"guests_per_nm2": 5.52, "guests'_spacing_along_their_rows_and_between_those_A": [2.7, 6.7], "doubts": ["Some of these results are doubtful; see the notes after them."], "results": {"r²SCAN": {"specific_resistance_fOhm_m2": 0.788, "conductance_per_fOhm_m2": 0.7765, "perfect_crystal's_ballistic_conductance_per_fOhm_m2": 2.0, "percent_of_channels_reflected": 61.2, "program's_estimate_of_the_k_sum's_error_in_the_conductance_percent": 0.7}, "PBEsol": {"specific_resistance_fOhm_m2": 0.762, "conductance_per_fOhm_m2": 0.7946, "perfect_crystal's_ballistic_conductance_per_fOhm_m2": 2.02, "percent_of_channels_reflected": 60.6, "program's_estimate_of_the_k_sum's_error_in_the_conductance_percent": 0.8}, "LAK": {"specific_resistance_fOhm_m2": 0.836, "conductance_per_fOhm_m2": 0.744, "perfect_crystal's_ballistic_conductance_per_fOhm_m2": 1.97, "percent_of_channels_reflected": 62.2, "program's_estimate_of_the_k_sum's_error_in_the_conductance_percent": 0.8}, "PBEsol+SOC": {"specific_resistance_fOhm_m2": 0.812, "conductance_per_fOhm_m2": 0.7474, "perfect_crystal's_ballistic_conductance_per_fOhm_m2": 1.9, "percent_of_channels_reflected": 60.7, "program's_estimate_of_the_k_sum's_error_in_the_conductance_percent": 0.9}}, "clean_boundary's_specific_resistance_fOhm_m2": {"r²SCAN": 0.575, "PBEsol": 0.563, "LAK": 0.603, "PBEsol+SOC": 0.602}, "added_resistance_fOhm_m2": {"r²SCAN": 0.213, "PBEsol": 0.2, "LAK": 0.233, "PBEsol+SOC": 0.211}, "added_as_percent_of_the_clean": {"r²SCAN": 37, "PBEsol": 35, "LAK": 39, "PBEsol+SOC": 35}, "agreement": "All 4 methods with a value have it raise the resistance, by 35% to 39%.", "in_r²SCAN": {"guest's_neighbours_within_1.25_times_its_shortest_bonds_A": {"Ir": [2.71, 2.75, 2.75, 2.79, 2.79, 2.85, 2.86, 2.91, 2.91], "Ag": [2.72, 2.72]}, "widening_over_the_clean_boundary_A": 0.09, "grains'_slide_from_the_start_A": 0.2, "largest_change_in_a_distance_under_3.5_A_from_the_start_A": 0.11, "guest's_Bader_charge_e": 0.19}, "notes_on_the_results": {"doubts": ["In r²SCAN and PBEsol and LAK and PBEsol+SOC this cell or the clean one lacks the second, refined self-consistent run, so their difference is less sure."]}}], "the_boundary": {"about": "In r²SCAN, for the clean boundary in the periodic bicrystal. A bond joins atoms within 3.28 Å. An atom is disturbed if its neighbours lie, as a root mean square, over a tenth of the shortest bond from their places in either grain.", "lattice_constants_A": [3.845, 3.845, 3.845], "energy_J_m2": 0.97, "excess_volume_A3_per_A2": 0.23, "repeat's_area_A2": 18.1, "the_boundary's_plane_is": "a glide plane", "disturbed_atoms_per_nm2": 33.1, "net_bonds_missing_per_nm2": 22.1, "shortest_distances_A": {"bicrystal": {"Ir–Ir": 2.62}, "bulk": {"Ir–Ir": 2.72}}}, "structure_at_5.52_guests_per_nm2": {"guest's_place_among_the_atoms_between_counted_from_0": 9, "repeat_in_the_plane_A": [[2.7188, 0.0, 0.0], [0.0, 6.6597, 0.0]], "lower_crystal": {"fills_the_heights_below_A": 3.25, "vectors_A": [[-2.7188, 0.0, 0.0], [0.0, -6.6597, 0.0], [1.3594, -2.2199, 0.7849]], "atoms_A": [["Ir", 2.037, 3.892, 6.782]]}, "atoms_between_A": [["Ir", 2.037, 6.102, 3.66], ["Ir", 0.678, 3.877, 4.418], ["Ir", 2.037, 1.663, 5.211], ["Ir", 0.678, 6.111, 6.004], ["Ir", 2.037, 3.881, 6.769], ["Ir", 0.678, 1.655, 7.604], ["Ir", 2.037, 6.099, 8.313], ["Ir", 0.678, 3.894, 9.106], ["Ir", 2.037, 1.706, 9.932], ["Ag", 0.678, 6.123, 10.888], ["Ir", 2.037, 3.806, 11.465], ["Ir", 0.677, 1.745, 12.351], ["Ir", 0.677, 4.811, 13.433], ["Ir", 2.037, 0.359, 14.169], ["Ir", 0.677, 2.59, 14.938], ["Ir", 2.037, 4.807, 15.739], ["Ir", 0.677, 0.367, 16.53], ["Ir", 2.037, 2.584, 17.292], ["Ir", 0.677, 4.797, 18.102], ["Ir", 2.037, 0.351, 18.872], ["Ir", 0.677, 2.576, 19.644], ["Ir", 2.037, 4.794, 20.45], ["Ir", 0.677, 0.355, 21.231], ["Ir", 2.037, 2.572, 22.004]], "upper_crystal": {"fills_the_heights_above_A": 22.406, "vectors_A": [[2.7188, 0.0, 0.0], [0.0, 6.6597, 0.0], [-1.3594, 2.2199, 0.7849]], "atoms_A": [["Ir", 2.037, 0.355, 18.874]]}}, "run_times": ["r²SCAN relaxation between two leads, in our DFT code, 2 runs (42 atoms): 56 to 160 s each on 16 vCPUs (AMD EPYC, Intel Xeon 6975P-C).", "r²SCAN relaxation of a bicrystal and its third vector, in our DFT code, 2 runs (128 atoms): 101 to 255 s each on 32 vCPUs (AMD EPYC 9755, Intel Xeon).", "r²SCAN relaxation between two leads, in our DFT code, 2 runs (84 to 168 atoms): 243 to 1,010 s each on 32 vCPUs (AMD EPYC, Intel Xeon).", "r²SCAN transmission in our DFT code, 2 runs (124 to 248 atoms): 123 to 423 s each on one H100.", "PBEsol transmission in our DFT code, 2 runs (124 to 248 atoms): 102 to 254 s each on one H100.", "LAK transmission in our DFT code, 2 runs (124 to 248 atoms): 121 to 420 s each on one H100.", "PBEsol+SOC transmission in our DFT code, 2 runs (124 to 248 atoms): 454 to 1,518 s each on one H100.", "r²SCAN transmission in our DFT code, 2 runs (62 atoms): 892 to 1,441 s each on 16 vCPUs (Intel Xeon 6975P-C, Intel Xeon Platinum 8488C).", "PBEsol transmission in our DFT code, 2 runs (62 atoms): 503 to 1,072 s each on 16 vCPUs (Intel Xeon).", "LAK transmission in our DFT code, 2 runs (62 atoms): 877 to 1,296 s each on 16 vCPUs (Intel Xeon, Intel Xeon Platinum 8488C).", "PBEsol+SOC transmission in our DFT code, 2 runs (62 atoms): 1,005 to 3,208 s each on 32 vCPUs (AMD EPYC, Intel Xeon).", "r²SCAN relaxation of a bicrystal and its third vector, in our DFT code, 4 runs (32 to 64 atoms): 42 to 211 s each on 16 vCPUs (AMD EPYC 9755, Intel Xeon 6975P-C)."]}